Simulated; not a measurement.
{"formula": "WO3", "space_group": "P4/ncc", "property": "electronic permittivity and Born charges", "method": {"name": "HSE06 perturbation theory, with the ions held, on the structure from r²SCAN", "program": "dft", "known_error": "In our tests of HSE06 on 19 crystals without moments, the electronic permittivity was typically 2% from the measured one, and at worst 35% too low."}, "notes": ["The indices and the reflectance, at normal incidence, hold well below the gap and above the vibrations, and the polarisability is by Clausius and Mossotti's relation. A single permittivity is a mean over directions, and the single index and the reflectance follow from the mean electronic permittivity. The principal indices are listed lowest first, and the birefringence is their spread.", "Tensors have x along a and y in the plane of a and b, and a Born tensor is that of the atom at its site's listed position, with a row for each direction of the field. An element's sites are numbered in the structure's order.", "The values leave out spin–orbit coupling.", "The remaining notes are on the crystal's structure and ground state.", "The gap in r²SCAN is typically 20 to 30% too narrow, by our tests."], "caution": "Some of these results are doubtful; see the notes after them.", "values": {"electronic_permittivity": 5.26, "refractive_index": 2.29, "principal_refractive_indices": [2.028, 2.414, 2.414], "birefringence": 0.386, "reflectance_below_the_gap": 0.154, "electronic_polarisability_Å3_per_formula_unit": 7.58, "electronic_permittivity_tensor": [[5.83, 0, 0], [0, 5.83, 0], [0, 0, 4.11]], "born_charges_e": [{"site": "W", "mean": 9.35, "tensor": [[10.63, 1.43, 0], [-1.43, 10.63, 0], [0, 0, 6.78]]}, {"site": "O1", "mean": -2.32, "tensor": [[-1.09, 0.05, 0], [-0.05, -1.09, 0], [0, 0, -4.76]]}, {"site": "O2", "mean": -3.52, "tensor": [[-4.77, -3.15, 0.89], [-3.15, -4.77, 0.89], [0.36, 0.36, -1.01]]}]}, "measured": ["Measured on WO3 (P21/c): electronic permittivity 5 (300 K).", "Measured on WO3 (P21/c): refractive index 2.5 (single crystal, 298 K, mean of principal indices, modified Chaulnes method).", "Measured on WO3 (P21/c): refractive index 2.3.", "Measured on WO3 (P21/c): size of the birefringence 0.42 (single crystal, 298 K, maximum birefringence, modified Chaulnes method)."], "structure": {"origin_choice": 2, "cell": {"a": 5.221, "c": 7.946}, "sites": [["W", "4c", 0.25, 0.25, 0.2141], ["O", "4c", 0.25, 0.25, 0.4952], ["O", "8f", 0.0442, 0.9558, 0.25]], "relaxed_in": "r²SCAN", "starting_structure": "a calculated one from the Materials Project"}, "ground_state": {"method": "r²SCAN", "program": "dft", "energy_above_hull_meV_per_atom": 5, "magnetic_order": "none"}, "notes_on_the_results": {"notes": ["The structure's stability wasn't tested in HSE06. In r²SCAN a vibration at Γ is imaginary, at 128i cm⁻¹.", "The remaining notes are on the crystal's structure and ground state.", "The crystal lies 5 meV per atom above another structure of this formula, a measured one (COD 2106293) in space group P-1."]}, "run_times": {"this_property": ["HSE06 single point (16 atoms, 36 k-points): 56 s on 16 vCPUs (Intel Xeon).", "HSE06 DFPT permittivity and Born charges with their ground state, 2 runs (16 atoms): 7.3 min (36 k-points) and 11 min (72 k-points) on 16 vCPUs (Intel Xeon).", "Together these used 5.1 vCPU-hours."]}}